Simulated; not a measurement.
{"formula": "CuCdPtO4", "space_group": "Imma", "property": "Bader charges", "method": {"name": "r²SCAN+U (U = 3 eV on Cu), with Bader's analysis of the density", "program": "our DFT code", "known_error": "In our tests on over 100 crystals, our DFT code's and VASP's mean charges of an element differed by 0.01 e in the median, and by about 0.3 e at most, in perchlorates, where our DFT code's match a calculation with all the electrons."}, "notes": ["Sites are numbered by element in the order of the structure's list, and are given only where an element's atoms differ by 0.05 e or more.", "A Bader charge is not an oxidation state: in a salt it's usually smaller, and in an alloy it also counts how the atoms share the space.", "Our own script averages the atoms' charges, and gives any maximum of the density on a bond between two like atoms of a non-metal or metalloid to those atoms.", "The values leave out spin–orbit coupling.", "The remaining notes are on the crystal's structure and ground state.", "In our tests on ten oxides and oxychlorides of divalent Cu, the gap in r²SCAN with a U missed measured ones by 0.4 eV on average, and was from 1.0 too narrow to 0.4 too wide.", "r²SCAN+U can choose the wrong magnetic order, or give one to a crystal that really has none.", "Where Cu is beyond divalent, the gap and the moments can be false: r²SCAN with a U gave both to LaCuO₃, whose films are paramagnetic metals (Wang et al., arXiv:2504.07369, 2025)."], "values": {"mean_charges_e": {"Cu": 1.21, "Cd": 1.28, "Pt": 1.61, "O": -1.02}, "charges_of_unlike_sites_e": {"O1": -1.06, "O2": -0.98}, "mean_basin_volumes_Å3": {"Cu": 9.9, "Cd": 16.6, "Pt": 12.7, "O": 11.7}}, "structure": {"cell": {"a": 5.805, "b": 6.224, "c": 9.497}, "sites": [["Cu", "4c", 0.25, 0.25, 0.25], ["Cd", "4e", 0, 0.25, 0.6611], ["Pt", "4a", 0, 0, 0], ["O", "8h", 0, 0.0397, 0.2112], ["O", "8i", 0.2222, 0.25, 0.9937]], "relaxed_in": "r²SCAN+U (U = 3 eV on Cu)", "starting_structure": "a calculated one from the Alexandria database"}, "ground_state": {"method": "r²SCAN+U", "program": "our DFT code", "energy_above_hull_meV_per_atom": 10, "magnetic_order": "antiferromagnetic"}, "run_times": {"this_property": ["Our DFT code, r²SCAN+U single point with Bader charges (28 atoms, 128 k-points, spin-polarised): 1.9 min on 16 vCPUs (Intel Xeon)."]}}